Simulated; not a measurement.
{"formula": "Bi4Si3O12", "space_group": "I-43d", "property": "relaxed structure and ground state", "method": {"name": "r²SCAN+D3", "program": "dft", "in_general": "The crystal is relaxed with density functional theory in a plane-wave PAW code, using r²SCAN+D3, with spin. That is r²SCAN, a meta-GGA functional, with the D3(BJ) correction for dispersion forces. DFT starts from a learned potential's guess (PET-MAD or PET-OMat) where that lies near the starting structure, and from the starting structure too where the guess goes far. A few collinear magnetic orders are tried wherever a moment survives, and the relaxation keeps the starting symmetry unless such an order lowers it. All this is at 0 K, for perfectly ordered crystals, without zero-point energy, spin–orbit coupling or a Hubbard U. D3 adds an attraction between pairs of atoms, whose strength goes by their elements and their numbers of neighbours. It is used with Becke–Johnson damping and without its three-body term. D4 has one, but its pair terms differ too, since they depend on charges and have other fitted numbers. In the binding between layers, chains or molecules, that difference outweighed the triples in about half of 38 crystals that we compared. For some elements the pairs' strength can change abruptly with the number of neighbours, which put steps of up to 75 meV per atom in the energies of their measured crystals as we scaled the cells. Such steps turned up with Cr, Mn, Fe, Co, Ni, Ge, Mo, Tc, Ru, Pd, In, Sn, W, Re, Tl and Pb, though seldom with some of them.", "caveats": ["Spin–orbit coupling, which is left out, may narrow this gap. In our tests on 266 insulators with bismuth, pooled over methods from PBE and r²SCAN to hybrids and G₀W₀, it took 0.45 eV off the gap in the median, and up to 1.7."]}, "values": {"volume_Å3_per_atom": 14.18, "density_g_per_cm3": 6.85, "formation_energy_eV_per_atom": -2.212, "band_gap_eV": 4.6, "least_direct_gap_eV": 4.65, "magnetic_order": "none"}, "structure": {"cell": {"a": 10.253}, "sites": [["Bi", "16c", 0.0822, 0.0822, 0.0822], ["Si", "12a", 0.375, 0, 0.25], ["O", "48e", 0.0376, 0.1185, 0.6903]], "relaxed_in": "r²SCAN+D3", "starting_structure": "a measured one from the Crystallography Open Database", "before_relaxation": {"space_group": "I-43d", "cell": {"a": 10.287}, "sites": [["Bi", "16c", 0.0849, 0.0849, 0.0849], ["Si", "12a", 0.375, 0, 0.25], ["O", "48e", 0.0389, 0.119, 0.691]]}}, "measured": ["Measured at an unlisted temperature: a = 10.287 Å (Zeitschrift für Kristallographie 212, 48, 1997; COD 9011510). The relaxed volume is 1.0% smaller. In the measured cell, the relaxed fractional coordinates put every atom within 0.05 Å of its measured place."], "notes_on_the_results": {"notes": ["Relaxed Bi₄Si₃O₁₂: space group I-43d, 38 atoms in the primitive cell, 14.18 Å³ per atom, 6.85 g/cm³", "Neighbours: Bi has 6 O (3 at 2.18 and 3 at 2.58 Å). Si has 4 O at 1.63 Å [SiO₄ tetrahedron]. O has 1 Si at 1.63 Å and 2 Bi at 2.18 and 2.58 Å. The shortest Bi–Si distance is 3.54 Å and Bi–Bi 3.83 Å.", "Formation energy: −2.212 eV per atom, from rhombohedral Bi (space group R-3m), Si (space group Fd-3m) and O₂ molecules.", "Magnetism: no moments survive from a start with parallel spins.", "Band gap (r²SCAN+D3): 4.60 eV, indirect, from H to a point near k = (0.6, 0, 0). At their nearest, the two edges' k-points lie 0.25 Å⁻¹ apart. The least direct gap is 4.65 eV, at a point near k = (0.8, 0, 0). Spin–orbit coupling, which is left out, may narrow this gap. In our tests on 266 insulators with bismuth, pooled over methods from PBE and r²SCAN to hybrids and G₀W₀, it took 0.45 eV off the gap in the median, and up to 1.7. Here k is in the reciprocal axes of the conventional cell."]}, "run_times": {"this_calculation": ["The learned potential PET-MAD, first guess at the structure, which DFT may not use (38 atoms): 10 s on 4 vCPUs (AMD EPYC).", "r²SCAN+D3 single point (38 atoms, 3×3×3 k-mesh, spin-polarised): 69 s on 4 vCPUs (AMD EPYC).", "r²SCAN+D3 single point (38 atoms, 5×5×5 k-mesh): 7 s on 16 vCPUs (AMD EPYC).", "r²SCAN+D3 relaxation (38 atoms, 3×3×3 k-mesh, 6 steps): 44 s on 16 vCPUs (Intel Xeon).", "r²SCAN+D3 single point with band energies, 3 runs (38 atoms, 3×3×3 k-mesh): from 13 s (bands at 16 k-points) to 34 s (bands at 22 k-points) on 16 vCPUs, summing to 79 s.", "s-dftd3, D3 dispersion energies at several volumes (38 atoms): 1 s on 4 vCPUs (Intel Xeon).", "Together these used 40 vCPU-minutes."]}}